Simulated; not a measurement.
{"formula": "CsLiNp2Se4", "space_group": "Cmcm", "property": "Bader charges", "method": {"name": "r²SCAN+rVV10, with Bader's analysis of the density", "program": "our DFT code", "known_error": "In our tests on over 100 crystals, our DFT code's and VASP's mean charges of an element differed by 0.01 e in the median, and by about 0.3 e at most, in perchlorates, where our DFT code's match a calculation with all the electrons."}, "notes": ["Sites are numbered by element in the order of the structure's list, and are given only where an element's atoms differ by 0.05 e or more.", "A Bader charge is not an oxidation state: in a salt it's usually smaller, and in an alloy it also counts how the atoms share the space.", "Our own script averages the atoms' charges, and gives any maximum of the density on a bond between two like atoms of a non-metal or metalloid to those atoms.", "The values leave out spin–orbit coupling.", "The remaining notes are on the crystal's structure and ground state.", "A partly filled 5f shell has several states in r²SCAN, and a calculation can end in one that is up to 0.1 eV per atom above the lowest, with another gap and another ranking of the magnetic orders.", "The ground state's moments on neptunium are the spins alone, without the orbital moments that spin–orbit coupling brings. The real moments on neptunium, and their order, may be quite different, or they may vanish.", "r²SCAN puts the filled 5f levels of neptunium too high and the empty ones too low, so the real gap may be much wider than r²SCAN's.", "The ground state's band edges weren't searched for again with spin–orbit coupling, so its gap with that may be too wide. The ground state's two gaps alone don't show whether spin–orbit coupling has inverted the bands.", "With spin–orbit coupling a gap in r²SCAN+rVV10 is usually too narrow, unless the bands are inverted, so it needn't be nearer the real one than the gap without.", "r²SCAN+rVV10 can choose the wrong magnetic order, or give one to a crystal that really has none."], "values": {"mean_charges_e": {"Cs": 0.78, "Li": 0.87, "Np": 1.79, "Se": -1.31}, "charges_of_unlike_sites_e": {"Se1": -1.29, "Se2": -1.37, "Se3": -1.29}, "mean_basin_volumes_Å3": {"Cs": 36.1, "Li": 3.5, "Np": 22.8, "Se": 37.3}}, "structure": {"cell": {"a": 4.315, "b": 14.597, "c": 14.881}, "sites": [["Cs", "4c", 0, 0.1062, 0.25], ["Li", "4c", 0, 0.829, 0.25], ["Np", "8f", 0, 0.3671, 0.0592], ["Se", "4a", 0, 0, 0], ["Se", "4c", 0, 0.4159, 0.25], ["Se", "8f", 0, 0.2597, 0.6063]], "relaxed_in": "r²SCAN+rVV10", "starting_structure": "a calculated one from the Alexandria database"}, "ground_state": {"method": "r²SCAN+rVV10", "program": "our DFT code", "energy_above_hull_meV_per_atom": 0, "magnetic_order": "antiferromagnetic"}, "run_times": {"this_property": ["Our DFT code, r²SCAN+rVV10 single point with Bader charges (32 atoms, 40 k-points, spin-polarised): 3.9 min on 16 vCPUs (Intel Xeon)."]}}